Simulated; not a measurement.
{"formula": "Sr2Mg4Zn3Ga", "space_group": "P-4m2", "property": "relaxed structure and formation energy", "method": {"name": "r²SCAN", "program": "dft", "known_error": "On alloys and other crystals with few anions or none in our tests, it missed measured formation enthalpies by 0.05 eV per atom and volumes by 1.5% on average. Its competing phases and elements may have used any of our builds. Put on one zero, their energies agreed within 0.13 meV per atom in nine of ten, but about one magnetic run in fifty ended in another state."}, "notes": ["The hull is built from a list of measured and predicted phases of these elements, in the same method. Most of those were relaxed by a learned potential and then loosely by DFT, which in a few left the potential's cell as it was.", "The states at the Fermi level are averaged over about 0.1 eV.", "A label such as Mg1 counts that element's sites, in the structure's order.", "Our list of phases has no other structure of this formula, so none was compared."], "values": {"formation_energy_eV_per_atom": -0.152, "energy_above_hull_meV_per_atom": 80, "cohesive_energy_eV_per_atom": 1.92, "band_gap_eV": 0.0, "states_at_fermi_level_per_eV_per_atom": 0.59, "unenhanced_sommerfeld_coefficient_mJ_per_K2_per_mol_of_atoms": 1.39, "density_g_per_cm3": 3.66, "volume_Å3_per_atom": 24.4, "magnetic_order": "none", "dimensions_of_bonding": 3, "is_polar": false, "nearest_neighbours_Å": {"Mg–Zn": 2.7, "Mg–Ga": 2.72, "Sr–Mg": 3.54}, "neighbours": {"Sr": "8 Mg (4 at 3.54 and 4 at 3.74 Å), 6 Zn (2 at 3.57 and 4 at 3.58 Å) and 2 Ga at 3.57 Å", "Mg1 and Mg2": "4 Zn at 2.78 Å, 4 Mg at 3.29 Å and 4 Sr at 3.74 Å [distorted cuboctahedron]", "Mg3": "3 Zn (1 at 2.70 and 2 at 2.72 Å), 2 Ga at 2.72 Å and 4 Sr at 3.54 Å", "Zn1": "4 Mg at 2.72 Å, 4 Ga at 3.29 Å and 4 Sr at 3.57 Å", "Zn2": "5 Mg (1 at 2.70 and 4 at 2.78 Å) and 4 Sr at 3.58 Å", "Ga": "4 Mg at 2.72 Å, 4 Zn at 3.29 Å and 4 Sr at 3.57 Å"}, "lowest_mixture_of_other_formulas": [{"formula": "SrMgZn5", "space_group": "Pnma", "share_of_atoms": 0.314, "formation_energy_eV_per_atom": -0.232, "structure_is_by_analogy": true}, {"formula": "SrMgGa", "space_group": "P4/nmm", "share_of_atoms": 0.3, "formation_energy_eV_per_atom": -0.382, "structure_is_from": "Alexandria"}, {"formula": "SrMg9Zn2", "space_group": "I4_1/amd", "share_of_atoms": 0.248, "formation_energy_eV_per_atom": -0.096, "structure_is_from": "Alexandria"}, {"formula": "SrMg2Zn", "space_group": "Cmcm", "share_of_atoms": 0.138, "formation_energy_eV_per_atom": -0.156, "structure_is_from": "Alexandria"}], "energy_above_that_mixture_meV_per_atom": 80}, "structure": {"cell": {"a": 4.658, "c": 11.246}, "sites": [["Sr", "2g", 0, 0.5, 0.2598], ["Mg", "1a", 0, 0, 0], ["Mg", "1b", 0.5, 0.5, 0], ["Mg", "2g", 0, 0.5, 0.6256], ["Zn", "1c", 0.5, 0.5, 0.5], ["Zn", "2g", 0, 0.5, 0.8655], ["Ga", "1d", 0, 0, 0.5]], "relaxed_in": "r²SCAN", "before_relaxation": {"source": "a calculated one from the Alexandria database", "space_group": "P-4m2", "cell": {"a": 4.531, "c": 12.037}, "sites": [["Sr", "2g", 0, 0.5, 0.2551], ["Mg", "1a", 0, 0, 0], ["Mg", "1b", 0.5, 0.5, 0], ["Mg", "2g", 0, 0.5, 0.6296], ["Zn", "1c", 0.5, 0.5, 0.5], ["Zn", "2g", 0, 0.5, 0.857], ["Ga", "1d", 0, 0, 0.5]]}}, "notes_on_the_results": {"notes": ["DFT reaches this structure both by itself and after a learned potential has taken the relaxation's first steps. No distortion of lower symmetry was looked for, except any that an order of spins or orbitals brings, so the crystal may be unstable against one.", "The formation energy is relative to fcc Sr (ferromagnetic in r²SCAN, unlike the real metal; the moments lower that metal by about 8 meV per Sr atom), hcp Mg, hcp Zn and α-Ga.", "No lower state came from starting with parallel spins."]}, "run_times": {"relaxation_and_ground_state": ["The learned potential PET-MAD, first guess at the structure, which DFT may not use (10 atoms): 14 s on 4 vCPUs (AMD EPYC).", "r²SCAN single point, 6 runs (10 atoms): from 11 s (128 k-points, light settings) to 25 s (384 k-points) on 4 vCPUs (AMD EPYC), summing to 1.9 min.", "r²SCAN relaxation, 2 runs (10 atoms): 14 s (192 k-points, 6 steps) and 17 s (384 k-points, 5 steps) on 16 vCPUs (AMD EPYC).", "r²SCAN relaxation, 2 runs (10 atoms): 20 s (72 k-points, 4 steps) and 49 s (144 k-points, 10 steps) on 4 vCPUs (AMD EPYC).", "r²SCAN single point with band energies (10 atoms, 196 k-points, bands at 101 k-points): 11 s on 16 vCPUs (AMD EPYC).", "Together these used 25 vCPU-minutes."]}}